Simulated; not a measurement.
{"material": "amorphous In₂O₃", "defect": "interstitial Na", "method": "These results are calculated by density functional theory, in the hybrid HSE06 unless a key names another functional. The film is modelled by 6 periodic cells, with no surface, which were chosen from 8 for a low energy and a wide gap. First the learned potential PET-MAD-S 1.6 quenched them from the melt at about 60 K/ps, with springs to keep hot anions from pairing. r²SCAN then aged each by keeping whichever of over 100 local disturbances lowered it, and r²SCAN+rVV10 relaxed it to zero stress. Plain r²SCAN then relaxed its atoms once more. Each site is a random hollow of a cell. The film only relaxes about the defect, and isn't melted or annealed with it, so an impurity that was there during growth may be bonded otherwise. The search can move the defect by a bond or more, and to another place at each charge. Our plane-wave PAW DFT code relaxed each charge at fixed volume and spin, first in r²SCAN (500 eV) from distorted starts and from the neighbouring charges' structures, and then in HSE06 (450 eV) from the best of those, at the k-point (¼, ¼, ¼), with Γ too for the band edges. Spin–orbit coupling and zero-point motion are left out. Charged cells have Kumagai and Oba's correction, and vertical levels that of Gake et al., both in our own code, with the film's dielectric constants from perturbation theory in r²SCAN, at Γ in one to three of its cells.", "known_error": "In our tests, mostly on vacancies, H and main-group guests in oxides and nitrides, a site's thermodynamic level in HSE06 moved by 0.05 eV in VASP at the same structures (root mean square), by 0.2 in a cell four times as large, and by 0.2 with 60% more starts, which moved a mean of six sites by 0.1. Most hardly moved, and a few by 1 eV or more. Those starts moved HSE06's vertical levels by 0.4 eV, and formation energies in both HSE06 and r²SCAN by 0.2, apart from two sites in Si₃N₄. Where we compared them, HSE06's gaps of such cells lay from about 1.5 eV under measured ones (SiO₂ and AlN) to about 1 over (Nb₂O₅), so whether a level near an edge is in a real film's gap isn't settled.", "check_against_measurements": "In HSE06, eleven vertical levels in amorphous oxides were 0.9 eV from measured absorption, photoemission and detrapping energies (root mean square), which misses our bar of 0.6, though an absorption also has the attraction that these leave out. The error in a change was 1.2 eV, against 2.1 for predicting none. HSE06's thermodynamic levels in two silicate glasses failed against redox potentials in melts: under 80% of pairs were in order, and changes were worse than predicting none. A melt compensates each charge and these cells don't, and the errors follow the defect's charge, by about 1 eV for each unit.", "definitions": "A level is the Fermi level at which two relaxed charges are equal in energy, whatever barrier lies between them. A vertical level keeps the atoms of its first charge, and has no attraction between electron and hole. Each method's edges are its own highest filled and lowest empty levels of the same cell with nothing added. They can be tail states, and they and the film's own traps can lie on the miscoordinated atoms that a fast quench leaves. U is the level at which a charge gains an electron less that at which it loses one. It is given only at sites where every carrier is on or beside the defect, and the spin on the Na changes in both steps with no bond between anions made or broken, so its mean needn't be the difference of the mean levels. A carrier counts as spread if under about half of it lies in a sphere of 15 atoms' volume. So small a cell can't hold a shallow, hydrogen-like state. A state with no unpaired electron is spin-restricted. Each method has its own state of each charge, which is the lowest that it found, except that one with a spread carrier has to be 0.7 eV lower to count, and one with a carrier trapped elsewhere 0.5 eV. Charges that weren't tried can be lower, as the film itself can trap further carriers. A bond is any contact within 0.45 Å of the covalent radii's sum that no third atom bridges at over 80°. Formation energies have the Fermi level at the method's own valence edge, and exchange atoms with bcc Na. They leave out what the glass itself gained, where undoing the defect shows a gain. If the Na held all the change, its formal valence would be the charge. An atom's spin or share is that in its Voronoi cell.", "charges_tried": ["+1", "0"], "site": "1 of 6", "place_angstrom": [4.18, 3.12, 5.32], "the_host_cells_atoms_by_number_of_bonds_in_r2scan": {"In": {"5": 13, "6": 28, "7": 1}, "O": {"3": 12, "4": 51}}, "structure_before_relaxing_made_from_the_r2scan_host": {"lattice_angstrom": [[11.032, 0.12, -0.12], [0.121, 11.403, -0.137], [-0.122, -0.139, 10.785]], "positions_angstrom": {"In1": [1.84, 6.7, 9.29], "In2": [9.65, 4.87, 6.31], "In3": [7.88, 2.33, 7.94], "In4": [6.54, 10.0, 7.52], "In5": [6.27, 4.1, 5.9], "In6": [9.14, 10.82, 5.7], "In7": [10.49, 5.0, 2.98], "In8": [1.48, 9.78, 8.03], "In9": [4.71, 3.44, 9.56], "In10": [9.07, 2.32, 4.21], "In11": [7.63, 8.54, 10.56], "In12": [1.3, 7.07, 5.53], "In13": [3.9, 9.38, 10.35], "In14": [7.4, 5.58, 8.67], "In15": [5.98, 8.79, 2.44], "In16": [9.4, 11.39, 9.0], "In17": [10.43, 6.89, 0.0], "In18": [6.09, 0.4, -0.04], "In19": [8.51, 10.86, 2.52], "In20": [4.2, 5.75, 4.13], "In21": [5.63, 0.68, 4.68], "In22": [3.38, 11.33, 2.55], "In23": [8.11, 2.72, 0.98], "In24": [0.84, 10.87, 4.02], "In25": [10.73, 3.53, 9.24], "In26": [0.56, 1.65, 6.93], "In27": [2.47, 4.25, 6.71], "In28": [9.64, 7.98, 3.02], "In29": [0.61, 9.61, 0.47], "In30": [5.18, 3.11, 2.17], "In31": [4.46, 6.92, 7.6], "In32": [0.08, 1.75, 1.26], "In33": [7.37, 5.61, 2.56], "In34": [3.83, 9.44, 5.34], "In35": [2.07, 2.82, 3.87], "In36": [2.38, 7.63, 2.38], "In37": [2.73, 0.99, 10.05], "In38": [7.23, 7.51, 5.22], "In39": [3.84, 1.33, 7.13], "In40": [9.63, 8.28, 7.76], "In41": [2.28, 4.39, 0.65], "In42": [5.04, 6.34, 0.45], "O43": [11.32, 8.32, 9.04], "O44": [1.25, 2.34, 10.48], "O45": [8.19, 3.18, 5.94], "O46": [7.68, 1.35, 9.94], "O47": [2.03, 0.44, 7.96], "O48": [2.35, 4.81, 4.66], "O49": [10.49, 6.82, 6.45], "O50": [4.59, 5.3, 6.25], "O51": [3.22, 8.25, 8.75], "O52": [1.77, 9.74, 2.3], "O53": [2.76, 11.08, 4.61], "O54": [3.21, 3.07, 8.21], "O55": [5.43, 2.2, 6.05], "O56": [7.74, 0.29, 7.35], "O57": [4.25, 8.27, 1.21], "O58": [9.4, 1.28, 2.34], "O59": [3.17, 7.62, 4.33], "O60": [4.07, -0.02, 0.77], "O61": [2.27, 2.23, 5.83], "O62": [5.77, 9.8, 9.49], "O63": [5.76, 6.7, 9.25], "O64": [0.51, 6.91, 3.53], "O65": [2.31, 6.27, 7.27], "O66": [6.32, 3.76, 8.32], "O67": [4.71, 1.2, 9.24], "O68": [3.56, 5.47, -0.8], "O69": [9.75, 8.83, 0.98], "O70": [7.11, 10.25, 1.09], "O71": [8.75, 7.01, 9.4], "O72": [9.45, 6.16, 1.63], "O73": [8.15, 9.0, 6.35], "O74": [1.39, 7.55, 0.58], "O75": [6.29, 4.51, 0.84], "O76": [9.89, 3.36, 0.29], "O77": [3.86, 2.96, 0.55], "O78": [7.71, 0.51, 4.41], "O79": [5.44, 8.33, 6.4], "O80": [8.49, 3.82, 2.78], "O81": [10.48, 10.32, 7.35], "O82": [6.51, 1.6, 1.68], "O83": [0.45, 3.77, 7.38], "O84": [7.8, 9.0, 3.48], "O85": [1.85, 9.01, 6.16], "O86": [5.81, 4.33, 3.77], "O87": [10.61, 3.81, 4.65], "O88": [10.48, 0.92, 5.24], "O89": [7.49, 5.86, 6.55], "O90": [0.61, 5.17, 10.15], "O91": [10.02, 1.73, 8.23], "O92": [4.06, 1.83, 3.42], "O93": [5.01, 10.98, 6.34], "O94": [8.71, 6.36, 4.12], "O95": [8.34, 9.6, 8.96], "O96": [6.86, 7.3, 1.11], "O97": [2.03, 10.34, 10.03], "O98": [5.9, 6.99, 3.65], "O99": [10.11, 9.96, 3.85], "O100": [1.35, 1.07, 2.79], "O101": [1.04, 3.75, 2.24], "O102": [5.05, 10.3, 3.54], "O103": [3.52, 5.69, 2.01], "O104": [8.98, 4.29, 8.34], "O105": [10.66, 11.5, -0.05], "Na106": [4.18, 3.12, 5.32]}}, "gap_in_hse06_ev": 2.2, "gap_in_r2scan_ev": 1.18, "levels": [{"charges": "+1/0", "above_valence_edge_in_hse06_ev": null, "below_conduction_edge_in_hse06_ev": null, "notes_on_hse06": ["Here there is no value, as a carrier is spread over the cell at charge 0."]}], "states_in_hse06": [{"charge": "+1", "unpaired_electrons": 0, "lowest_of_the_charges_tried_at_fermi_levels": "throughout the gap", "formation_energy_in_r2scan_ev": -2.27, "correction_included_in_hse06_ev": 0.21, "bonds_of_the_added_Na": "O at 2.12, O at 2.15, O at 2.20, O at 2.28, O at 2.38, O at 2.68 Å", "unpaired_electrons_tried_in_either_method": [0], "starts": {"HSE06": 1, "r²SCAN": 6}, "largest_force_ev_per_angstrom": 0.034, "relaxed_positions_of_atoms_that_moved_over_0.15_angstrom": {"In7": [10.32, 5.1, 2.95], "In21": [5.72, 0.55, 4.77], "In35": [1.39, 2.96, 4.04], "O86": [5.67, 4.26, 3.83], "O92": [4.43, 1.57, 3.41], "O101": [0.88, 3.86, 2.22], "O102": [5.04, 10.18, 3.63], "Na106": [4.01, 3.07, 4.85]}}, {"charge": "0", "unpaired_electrons": 1, "carriers": "some spread over the cell", "bonds_of_the_added_Na": "O at 2.11, O at 2.15, O at 2.20, O at 2.28, O at 2.37, O at 2.67 Å", "atoms_with_most_spin": [{"atom": "In9", "spin": 0.02, "from_the_added_atom_angstrom": 4.8, "bonds": "O at 2.04, O at 2.07, O at 2.14, O at 2.26, O at 2.28 Å"}], "unpaired_electrons_tried_in_either_method": [1], "starts": {"HSE06": 2, "r²SCAN": 11}, "largest_force_ev_per_angstrom": 0.015, "relaxed_positions_of_atoms_that_moved_over_0.15_angstrom": {"In7": [10.33, 5.09, 2.94], "In21": [5.72, 0.55, 4.77], "In35": [1.39, 2.95, 4.04], "O86": [5.68, 4.26, 3.82], "O92": [4.42, 1.57, 3.41], "O101": [0.88, 3.86, 2.22], "O102": [5.03, 10.17, 3.63], "Na106": [4.02, 3.07, 4.85]}}]}